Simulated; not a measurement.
{"formula": "Mg11Co2", "space_group": "I-43m", "property": "relaxed structure and formation energy", "method": {"name": "r²SCAN", "program": "dft", "known_error": "On magnetic metals in our tests, it missed measured formation enthalpies by 0.08 eV per atom and volumes by 2% on average. Its competing phases and elements may have used any of our builds. Put on one zero, their energies agreed within 0.13 meV per atom in nine of ten, but about one magnetic run in fifty ended in another state."}, "notes": ["A learned potential took the relaxation's first steps, and DFT finished it. No distortion of lower symmetry was looked for, except any that an order of spins or orbitals brings, so the crystal may be unstable against one.", "The hull is built from a list of measured and predicted phases of these elements, in the same method. Most of those were relaxed by a learned potential and then loosely by DFT, which in a few left the potential's cell as it was.", "In our tests the cohesive energies of 22 transition metals missed by 0.4 eV per atom on average, and a compound carries its elements' errors in proportion.", "The states at the Fermi level are averaged over about 0.1 eV.", "A label such as Mg1 counts that element's sites, in the structure's order.", "The formation energy is relative to hcp Mg and ferromagnetic fcc Co (lower in r²SCAN than its usual form).", "Our list of phases has no other structure of this formula, so none was compared.", "r²SCAN puts the magnetic metals Cr, Fe and Co too low in energy beside many of their compounds, so one that has been made can seem unstable, most of all where that element is among its competing phases. In our tests, the formation energies of CoSb, Co₂P, Zr₂Co, HfCo₂, FeGe, FeSi and Cr₃Si lay about 0.1 to 0.2 eV per atom above measured ones, but those of Pt's alloys with Cr or Fe (CrPt₃, FePt, FePt₃ and Fe₃Pt) lay about as far below.", "r²SCAN can give a metal moments that are too large, or that the real one lacks, and can choose the wrong order."], "caution": "Some of these results are doubtful; see the notes after them.", "structure": {"cell": {"a": 10.076}, "sites": [["Mg", "8c", 0.1011, 0.1011, 0.1011], ["Mg", "12e", 0.3508, 0, 0], ["Mg", "24g", 0.1965, 0.1965, 0.5564], ["Co", "8c", 0.3357, 0.3357, 0.3357]], "relaxed_in": "r²SCAN", "before_relaxation": {"source": "a guess, made by putting other elements into another crystal's structure, and relaxing or resizing it with learned potentials", "space_group": "I-43m", "cell": {"a": 10.019}, "sites": [["Mg", "8c", 0.0999, 0.0999, 0.0999], ["Mg", "12e", 0.3484, 0, 0], ["Mg", "24g", 0.1975, 0.1975, 0.5599], ["Co", "8c", 0.3374, 0.3374, 0.3374]]}}, "values": {"formation_energy_eV_per_atom": 0.09, "energy_above_hull_meV_per_atom": 90, "cohesive_energy_eV_per_atom": 2.08, "band_gap_eV": 0.0, "states_at_fermi_level_per_eV_per_atom": 0.32, "unenhanced_sommerfeld_coefficient_mJ_per_K2_per_mol_of_atoms": 0.75, "density_g_per_cm3": 2.5, "volume_Å3_per_atom": 19.67, "magnetic_order": "antiferromagnetic", "kind_of_order_is_decided_in_this_method": true, "net_moment_μB_per_formula_unit": 0.0, "dimensions_of_bonding": 3, "is_polar": false, "nearest_neighbours_Å": {"Mg–Co": 2.82, "Mg–Mg": 2.88}, "neighbours": {"Mg1": "3 Co at 2.82 Å and 9 Mg (3 at 2.88, 3 at 2.90 and 3 at 2.92 Å) [icosahedron]", "Mg2": "11 Mg at 2.90 to 3.48 Å and 2 Co at 3.00 Å", "Mg3": "2 Co at 2.85 and 2.98 Å and 11 Mg at 2.92 to 3.52 Å", "Co": "12 Mg at 2.82 to 3.00 Å [icosahedron]"}, "lowest_mixture_of_other_formulas": [{"formula": "Mg", "share_of_atoms": 0.846}, {"formula": "Co", "share_of_atoms": 0.154}], "energy_above_that_mixture_meV_per_atom": 90}, "notes_on_the_results": {"notes": ["The relaxed crystal is itself among the listed phases, one built by analogy with a form of Co₂Zn₁₁.", "In its magnetic order, a distortion strains the crystal by up to 0.2% and shifts atoms by up to 0.03 Å, which is averaged out in the structure that is given."]}, "run_times": {"relaxation_and_ground_state": ["The learned potential PET-OMat, first guess at the structure, which DFT may not use (26 atoms): 6 s on 4 vCPUs (AMD EPYC).", "r²SCAN single point, 2 runs (26 atoms): 35 s (5×5×5 k-mesh, light settings) and 40 s (3×3×3 k-mesh, spin-polarised) on 4 vCPUs (Intel Xeon).", "r²SCAN single point, 12 runs (spin-polarised): from 19 s (26 atoms, 6×6×6 k-mesh) to 2.4 min (26 atoms, 5×5×5 k-mesh, light settings) on 16 vCPUs, summing to 14 min.", "r²SCAN relaxation, 4 runs (26 atoms, spin-polarised): from 43 s (5×5×5 k-mesh, 5 steps) to 2.5 min (5×5×5 k-mesh, 4 steps) on 16 vCPUs (Intel Xeon), summing to 6.7 min.", "r²SCAN single point with band energies (26 atoms, 192 k-points, bands at 95 k-points, spin-polarised): 2.8 min on 16 vCPUs (Intel Xeon).", "Together these used 6.3 vCPU-hours."]}}